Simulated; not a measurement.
{"formula": "TiS3", "space_group": "Cmcm", "property": "electronic permittivity and Born charges", "method": {"name": "HSE06 perturbation theory, with the ions held, on the structure from r²SCAN+rVV10", "program": "dft", "known_error": "In our tests of HSE06 on 19 crystals without moments, the electronic permittivity was typically 2% from the measured one, and at worst 35% too low."}, "notes": ["The indices and the reflectance, at normal incidence, hold well below the gap and above the vibrations, and the polarisability is by Clausius and Mossotti's relation. A single permittivity is a mean over directions, and the single index and the reflectance follow from the mean electronic permittivity. The principal indices are listed lowest first, and the birefringence is their spread.", "Tensors have x along a and y in the plane of a and b, and a Born tensor is that of the atom at its site's listed position, with a row for each direction of the field. An element's sites are numbered in the structure's order.", "The structure's stability wasn't tested in HSE06."], "caution": "Some of these results are doubtful; see the notes after them.", "structure": {"cell": {"a": 4.993, "b": 17.749, "c": 3.404}, "sites": [["Ti", "4c", 0, 0.175, 0.25], ["S", "4c", 0, 0.7253, 0.25], ["S", "8g", 0.204, 0.9095, 0.25]], "relaxed_in": "r²SCAN+rVV10", "starting_structure": "a calculated one from the Alexandria database"}, "values": {"electronic_permittivity": 8.5, "refractive_index": 2.92, "principal_refractive_indices": [2.421, 2.959, 3.299], "birefringence": 0.878, "reflectance_below_the_gap": 0.239, "electronic_polarisability_Å3_per_formula_unit": 12.9, "electronic_permittivity_tensor": [[8.76, 0, 0], [0, 5.86, 0], [0, 0, 10.9]], "born_charges_e": [{"site": "Ti", "mean": 3.16, "tensor": [[2.39, 0, 0], [0, 1.53, 0], [0, 0, 5.56]]}, {"site": "S1", "mean": -1.74, "tensor": [[-1.98, 0, 0], [0, -0.85, 0], [0, 0, -2.39]]}, {"site": "S2", "mean": -0.71, "tensor": [[-0.2, -0.12, 0], [-0.71, -0.34, 0], [0, 0, -1.59]]}]}, "ground_state": {"method": "r²SCAN+rVV10", "program": "dft", "energy_above_hull_meV_per_atom": 5, "magnetic_order": "none"}, "notes_on_the_results": {"notes": ["Those differ slightly, which adds to the error of any difference between the runs, and can by itself fail a check.", "The field's first k-mesh was too coarse, so HSE06's response is from a finer one.", "Light that passes straight through the layers has indices of 2.959 and 3.299, which differ by 0.340.", "Where the gap without exact exchange is narrow or closed, as it is here, HSE06's electronic permittivity can be far off.", "The remaining notes are on the crystal's structure and ground state.", "The crystal lies 5 meV per atom above another structure of this formula, a measured one (COD 1520546) in space group P2_1/m.", "In r²SCAN+rVV10, a gap as narrow as this crystal's is often half the real one, or less."]}, "run_times": {"this_property": ["HSE06 single point (8 atoms, 60 k-points): 12 s on 16 vCPUs (AMD EPYC).", "HSE06 DFPT permittivity and Born charges with their ground state (8 atoms, 60 k-points): 12 min on 16 vCPUs (AMD EPYC).", "HSE06 DFPT permittivity and Born charges with their ground state (8 atoms, 256 k-points, further k-points of its own for the field's response): 86 s on 32 vCPUs (AMD EPYC).", "Together these used 3.9 vCPU-hours."]}}